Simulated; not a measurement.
{"formula": "Ti3MnAl3Ge2", "space_group": "P-62m", "property": "Bader charges", "method": {"name": "r²SCAN, with Bader's analysis of the density", "program": "our DFT code", "known_error": "In our tests on over 100 crystals, our DFT code's and VASP's mean charges of an element differed by 0.01 e in the median, and by about 0.3 e at most, in perchlorates, where our DFT code's match a calculation with all the electrons."}, "notes": ["A Bader charge is not an oxidation state: in a salt it's usually smaller, and in an alloy it also counts how the atoms share the space.", "Our own script averages the atoms' charges, and gives any maximum of the density on a bond between two like atoms of a non-metal or metalloid to those atoms.", "Electrons between the atoms, as in an electride, count as an atom's unless the density has a maximum there.", "The remaining notes are on the crystal's structure and ground state.", "r²SCAN can give a metal moments that are too large, or that the real one lacks, and can choose the wrong order."], "structure": {"cell": {"a": 6.456, "c": 3.858}, "sites": [["Ti", "3f", 0.4006, 0, 0], ["Mn", "1a", 0, 0, 0], ["Al", "3g", 0.7617, 0, 0.5], ["Ge", "2d", "1/3", "2/3", 0.5]], "relaxed_in": "r²SCAN", "starting_structure": "a calculated one from the Alexandria database"}, "values": {"mean_charges_e": {"Ti": 1.24, "Mn": -3.27, "Al": 1.41, "Ge": -2.35}, "mean_basin_volumes_Å3": {"Ti": 11.6, "Mn": 25.8, "Al": 8.7, "Ge": 26.3}}, "ground_state": {"method": "r²SCAN", "program": "our DFT code", "energy_above_hull_meV_per_atom": 121, "magnetic_order": "antiferromagnetic"}, "run_times": {"this_property": ["Our DFT code, r²SCAN single point with Bader charges (18 atoms, 448 k-points, spin-polarised): 58 s on 16 vCPUs (AMD EPYC)."]}}